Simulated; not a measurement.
{"formula": "Mg5InSn2", "space_group": "Immm", "property": "electric field gradients and quadrupole couplings", "method": {"name": "r²SCAN", "program": "dft", "known_error": "In our tests on 74 crystals, 83 quadrupole couplings of various elements lay typically 10% from the measured ones, and within 25% four times in five, though small ones can be far off."}, "notes": ["The gradients are for atoms at rest. Vzz is the tensor's principal value of largest size. A coupling is the size of eQVzz/h, for the isotope's tabulated quadrupole moment Q (Stone, IAEA, INDC(NDS)-0833, 2021). A site's number counts its element's sites in the structure's order.", "Spin–orbit coupling is left out, which can move the gradients at and beside In and Sn. In our tests it moved some heavy elements' by next to nothing, and Bi's in Bi₂Se₃ by over half."], "caution": "Some of these results are doubtful; see the notes after them.", "structure": {"cell": {"a": 3.389, "b": 8.759, "c": 12.813}, "sites": [["Mg", "2a", 0, 0, 0], ["Mg", "8l", 0, 0.2593, 0.376], ["In", "2d", 0.5, 0, 0.5], ["Sn", "4i", 0, 0, 0.2358]], "relaxed_in": "r²SCAN", "starting_structure": "a calculated one from the Alexandria database"}, "values": {"sites": {"Mg1": {"Vzz_1e21_V_per_m2": 0.42, "asymmetry": 0.51, "isotope": "25Mg", "quadrupole_coupling_size_MHz": 2.04, "highest_NQR_line_MHz": 0.584}, "Mg2": {"Vzz_1e21_V_per_m2": -0.74, "asymmetry": 0.61, "isotope": "25Mg", "quadrupole_coupling_size_MHz": 3.58, "highest_NQR_line_MHz": 1.01}, "In": {"Vzz_1e21_V_per_m2": -10.3, "asymmetry": 0.93, "Vzz_axis": "along b", "isotope": "115In", "quadrupole_coupling_size_MHz": 192, "highest_NQR_line_MHz": 29.6}, "Sn": {"Vzz_1e21_V_per_m2": 17.1, "asymmetry": 0.82}}}, "ground_state": {"method": "r²SCAN", "program": "dft", "energy_above_hull_meV_per_atom": 159, "magnetic_order": "none"}, "notes_on_the_results": {"notes": ["By Löwdin's projections, In's p orbital along the axis of Vzz holds 1.16 electrons, and the two across it 0.70 each on average. These counts move charge from anions to cations, so they compare only between sites with like neighbours, and to about 0.03 electron. In our tests such counts followed large changes of a gradient, but not always those of about 10%.", "At Mg1, Mg2 and Sn, a coarser mesh of k-points may change the gradient by up to a quarter, or by 0.04 × 10²¹ V/m² where it is small.", "Where the asymmetry is near 1, Vzz's sign and axis say little."]}, "run_times": {"this_property": ["r²SCAN single point with electric field gradients, 2 runs (8 atoms): 11 s (1,080 k-points) and 17 s (2,160 k-points) on 16 vCPUs (AMD EPYC).", "r²SCAN single point (8 atoms, 540 k-points): 26 s on 4 vCPUs (AMD EPYC).", "Together these used 9.2 vCPU-minutes."]}}